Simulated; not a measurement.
{"formula": "Co2NbGa", "space_group": "P6_3/mmc", "property": "magnetic ground state among collinear orders", "method": {"name": "r²SCAN", "program": "dft", "known_error": "On metals of V to Ni other than oxides and halides in our tests, it told rightly whether a magnet has a net moment or is an antiferromagnet in 82 of 96, made strong magnets' net moments 14% too large on average, and gave moments to 13 of 22 that have no magnetic order. Its competing phases and elements may have used any of our builds. Put on one zero, their energies agreed within 0.13 meV per atom in nine of ten, but about one magnetic run in fifty ended in another state."}, "notes": ["The moments are spins alone, and a site's is that within a sphere whose radius is about 0.4 of its atom's shortest bond.", "r²SCAN puts the magnetic metals Cr, Fe and Co too low in energy beside many of their compounds, so one that has been made can seem unstable, most of all where that element is among its competing phases.", "Plain r²SCAN's moments in the antiferromagnetic metals that we tested were about right where the measured ones are large, but 1 to 2 μB too high where those are about 2 μB or less. Plain r²SCAN also gives moments, small or large, to many metals that have no magnetic order."], "caution": "Some of these results are doubtful; see the notes after them.", "values": {"magnetic_order": "antiferromagnetic", "kind_of_order_is_decided_in_this_method": true, "net_moment_μB_per_formula_unit": 0.0, "site_moments_μB": {"Co": [1.29, -1.29]}, "list_of_orders": [{"order": "the ground state's order (spins opposed in none of the Co–Co pairs at 2.31 Å and 2/3 at 2.78 Å)", "energy_meV_per_magnetic_atom": -70}, {"order": "spins opposed in none of the Co–Co pairs at 2.31 Å and 1/3 at 2.78 Å", "energy_meV_per_magnetic_atom": -62}, {"order": "spins opposed in none of the Co–Co pairs at 2.31 Å and all at 2.78 Å", "energy_meV_per_magnetic_atom": -34}, {"order": "spins opposed in none of the Co–Co pairs at 2.31 Å and half at 2.78 Å", "energy_meV_per_magnetic_atom": -12.1}, {"order": "parallel spins", "energy_meV_per_magnetic_atom": 0}, {"order": "spins opposed in all of the Co–Co pairs at 2.31 Å and none at 2.78 Å", "energy_meV_per_magnetic_atom": 48}]}, "measured": ["Measured on NbGaCo2 (Fm-3m): saturation moment per atom 0.4475 μB (10 K, magnetization).", "Measured on Co2NbGa (Fm-3m): saturation moment per atom 0.347 μB (at 4.2 or 5 K).", "Measured on Co2NbGa (Fm-3m): saturation moment per atom 0.3475 μB."], "structure": {"cell": {"a": 4.047, "c": 7.678}, "sites": [["Co", "4f", "1/3", "2/3", 0.5977], ["Nb", "2c", "1/3", "2/3", 0.25], ["Ga", "2a", 0, 0, 0]], "relaxed_in": "r²SCAN", "starting_structure": "a calculated one from the Open Quantum Materials Database"}, "ground_state": {"method": "r²SCAN", "program": "dft", "energy_above_hull_meV_per_atom": 122}, "notes_on_the_results": {"notes": ["By their coarse meshes of k-points, the list's energies can be several meV off.", "The crystal lies 122 meV per atom above another structure of this formula, a measured one (COD 1524143) in space group Fm-3m.", "Spins are parallel out to 2.34 Å, and opposed in 2/3 of the Co–Co pairs at 2.78 Å. The spins form alternating (110) layers, 2.0 Å apart.", "This is the lowest state found from 11 collinear starts. The list's distances and energies, per Co, are from rougher runs with fewer k-points, on the structure relaxed from parallel spins. With the two compared states relaxed and with the full k-points, this state lies 74 meV per Co below parallel spins. The list leaves out further states, from +59 up.", "In its magnetic order, a distortion strains the crystal by up to 0.6%, which is averaged out in the structure that is given."]}}